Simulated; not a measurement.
{"formula": "LaRhGe", "space_group": "P2_1/c", "property": "Bader charges", "method": {"name": "r²SCAN, with Bader's analysis of the density", "program": "our DFT code", "known_error": "In our tests on over 100 crystals, our DFT code's and VASP's mean charges of an element differed by 0.01 e in the median, and by about 0.3 e at most, in perchlorates, where our DFT code's match a calculation with all the electrons."}, "notes": ["A Bader charge is not an oxidation state: in a salt it's usually smaller, and in an alloy it also counts how the atoms share the space.", "Our own script averages the atoms' charges, and gives any maximum of the density on a bond between two like atoms of a non-metal or metalloid to those atoms.", "Electrons between the atoms, as in an electride, count as an atom's unless the density has a maximum there.", "The remaining notes are on the crystal's structure and ground state.", "The crystal lies 116 meV per atom above another structure of this formula, one from Alexandria in space group P2_1/c too but with its atoms arranged differently."], "values": {"mean_charges_e": {"La": 1.44, "Rh": -1.02, "Ge": -0.42}, "mean_basin_volumes_Å3": {"La": 22.6, "Rh": 22.9, "Ge": 20.6}}, "structure": {"cell": {"a": 6.003, "b": 6.588, "c": 7.416, "beta": 115.72}, "sites": [["La", "4e", 0.2078, 0.1492, 0.3731], ["Rh", "4e", 0.2541, 0.6068, 0.5786], ["Ge", "4e", 0.355, 0.5944, 0.2867]], "relaxed_in": "r²SCAN", "starting_structure": "a calculated one from the Alexandria database"}, "ground_state": {"method": "r²SCAN", "program": "our DFT code", "energy_above_hull_meV_per_atom": 116, "magnetic_order": "none"}, "run_times": {"this_property": ["Our DFT code, r²SCAN single point with Bader charges (12 atoms, 350 k-points): 25 s on 16 vCPUs (AMD EPYC)."]}}